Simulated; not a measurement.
{"material": "amorphous SiO₂/largely crystalline HfO₂ with an oxide layer of 75% Mg and 25% Zr", "family": "dipole layers between amorphous silica and largely crystalline hafnia", "design": {"dopant": "Zr", "codopant": "Mg", "share": 75}, "added_cations_1e14_per_cm2": {"Mg": 5.44, "Zr": 1.81}, "method": "Learned potentials made this structure. NEP89 quenched the two films, and PET-MAD relaxed them, and then, with every mass set to 25 u, melted the middle of the stack at 5000 K, held it at 3200 K for 4.5 ps, cooled it to 1400 K in 9 ps and then to 100 K, and relaxed it. r²SCAN at 500 eV (PAW, Γ point, dipole correction) then relaxed it for up to 12 steps, towards 0.12 eV/Å. Atoms tagged 0 stayed where the potentials put them, and those tagged 2 moved as one body. The undoped stacks' and crystalline oxides' values were calculated beforehand in the DFT code, with the same PAW files. A threshold shift is the vacuum step of a blank, which is the same stack with a layer of HfO₂, less this stack's.", "check_against_measurements": "This method missed its check: for six elements, differences between mean shifts were 0.32 V off, where 0.25 was allowed and predicting no change gives 0.44. That supports a large change's direction, and not its size. The other quantities are unchecked. No measured shift was compared for Zr.", "limits": "There is no silicon channel, gate metal or fixed charge, and the layer was put at the interface by hand. The potentials have no explicit long-range electrostatics. PET-MAD's energies favour large dipoles more than r²SCAN's do, so it probably exaggerates differences between layers. The slab's free faces can set its gap. The melt's height is fixed by an assumed volume for each oxide, which the added thickness mostly repeats.", "note": "This is one small glass. Its step scatters from glass to glass by 0.6 to 1.2 V, depending on the layer, so only the mean of many is a prediction. A state's shares are as the DFT code divides it among the atoms, and another division would give other shares.", "zero_of_the_shifts": "The blank only adds HfO₂ to HfO₂, which should shift nothing, yet its vacuum step lies 0.26 ± 0.05 V from that of the stack with no layer, for an unknown cause. So the zero of these shifts is unsure by about that much, and those from the blank were mostly more negative than the measured ones. This layer's mean shift is negative from the blank and positive from the stack with no layer, so the calculation doesn't show which way it moves a threshold.", "threshold_shift_of_all_cells_V": {"mean": -0.155, "standard_error": 0.074, "cells": 128, "mean_from_the_stack_with_no_layer": 0.11}, "r2SCAN": {"vacuum_step_hafnia_less_silica_eV": -1.712, "slab_gap_eV": 3.857, "highest_filled_state_shares": {"Si": 0.05, "O": 0.94, "Hf": 0.0, "Mg": 0.01, "Zr": 0.0}, "lowest_empty_state_shares": {"Si": 0.0, "O": 0.41, "Hf": 0.2, "Mg": 0.02, "Zr": 0.37}, "threshold_shift_V": 0.233, "largest_force_left_eV_per_angstrom": 0.228, "dopants": {"Mg": {"effective_coordination_number": 4.26, "oxygen_bond_angstrom": 2.049, "share_of_its_oxygens_on_Si": 0.52, "share_of_its_oxygens_on_Hf": 0.56}, "Zr": {"effective_coordination_number": 5.11, "oxygen_bond_angstrom": 2.094, "share_of_its_oxygens_on_Si": 0.3, "share_of_its_oxygens_on_Hf": 0.6}}, "Si_O_Si_bridges": 42, "oxygens_on_one_Si": 12, "O_O_bonds": 0}, "structure_from_the_learned_potentials": {"cell_angstrom": [10.5, 10.5, 28.0], "elements": "Si O Si O O O O O O Si O O Si O O O Si O O O Si O O O Si O O O O O Si O Si Si Si Si Si Si O O O O O Si Si O O O Si O O Si O Si Si O O Si O Si O O O O Si O O O O O Si O O Hf O O O O O O O O Hf Hf O Hf O O Hf O O O O O O O O O Hf Hf Hf Hf Hf Hf Hf O Hf O O O O O Hf Hf Hf Hf O O O Hf O O O Hf O O O Hf O O O O O Hf Hf O O O O Hf O Hf O O O O Mg Mg Zr O O Mg O Zr O O O Mg Mg O Mg O", "tags": "001010011000010001111111000001010000111000110110110101100110010001101110211221221112112121212112221212111221111211212211222211222212122112121221111111111111111111", "positions_angstrom": [[4.132, 8.754, 5.986], [2.688, 8.373, 5.284], [9.616, 8.337, 13.133], [7.721, 10.191, 6.347], [8.291, 8.821, 12.324], [3.812, 10.216, 6.594], [1.936, 1.716, 6.104], [3.91, 3.159, 10.135], [3.738, 8.856, 12.223], [5.612, 3.394, 6.698], [0.353, 2.418, 8.194], [10.269, 0.332, 6.7], [8.254, 7.881, 8.521], [9.216, 2.828, 10.394], [8.756, 3.938, 7.956], [3.432, 5.638, 8.404], [9.342, 2.672, 8.787], [1.559, 2.474, 10.68], [0.517, 4.723, 11.898], [6.14, 1.919, 10.426], [4.497, 7.735, 11.262], [6.176, 4.592, 10.561], [7.863, 1.37, 12.291], [1.461, 6.453, 10.186], [0.407, 1.832, 6.656], [3.043, 1.366, 8.373], [9.001, 9.326, 8.504], [4.945, 4.82, 6.274], [0.233, 7.231, 5.605], [0.349, 6.831, 16.563], [9.237, 6.753, 6.044], [3.642, 7.738, 9.876], [8.638, 3.799, 6.329], [2.546, 6.866, 9.029], [3.883, 5.871, 6.849], [1.753, 7.31, 6.131], [1.122, 6.273, 11.768], [6.262, 1.615, 12.0], [3.324, 0.639, 10.912], [9.83, 2.774, 5.828], [2.514, 5.866, 5.954], [5.71, 3.415, 8.302], [10.338, 2.433, 12.753], [1.198, 3.198, 12.097], [7.04, 8.724, 6.128], [5.998, 8.31, 11.006], [3.237, 0.461, 13.68], [8.46, 1.379, 8.309], [5.519, 3.362, 9.878], [10.265, 9.624, 13.808], [4.424, 7.41, 6.874], [9.569, 6.426, 15.649], [5.634, 8.903, 5.324], [7.423, 7.691, 11.448], [8.859, 2.629, 11.972], [9.16, 6.843, 7.667], [8.917, 5.226, 5.616], [2.936, 1.904, 9.942], [7.456, 6.411, 12.403], [3.354, 1.25, 6.805], [6.888, 8.104, 7.649], [8.198, 3.848, 12.752], [7.098, 3.296, 6.032], [4.581, 2.198, 6.293], [8.854, 0.055, 7.459], [2.398, 3.23, 13.159], [5.487, 0.264, 12.46], [1.863, 7.658, 7.751], [2.899, 3.303, 16.93], [8.161, 7.379, 10.031], [3.889, 10.459, 12.254], [8.114, 7.74, 5.381], [9.141, 1.589, 22.662], [6.783, 1.85, 17.08], [8.036, 5.111, 19.066], [6.332, 1.587, 22.712], [9.142, 5.091, 22.66], [8.053, 8.462, 18.994], [1.402, 3.338, 20.9], [3.898, 8.588, 22.663], [2.822, 8.672, 18.903], [0.153, 8.418, 18.699], [1.767, 8.403, 17.174], [10.436, 10.336, 22.289], [8.24, 3.574, 16.94], [4.141, 3.413, 18.567], [3.892, 1.594, 22.658], [5.309, 8.632, 18.736], [7.77, 1.588, 21.189], [6.298, 9.129, 15.207], [3.934, 6.837, 20.703], [5.357, 5.117, 18.906], [9.148, 8.59, 22.662], [0.079, 1.566, 18.687], [5.784, 6.823, 17.052], [3.89, 5.091, 22.664], [6.331, 5.087, 22.713], [3.927, 3.345, 20.703], [6.782, 5.124, 17.478], [5.186, 6.838, 22.289], [6.795, 8.613, 17.289], [2.521, 5.089, 21.187], [9.485, 3.341, 18.596], [9.523, 6.783, 18.671], [4.22, 6.83, 18.598], [6.652, 3.338, 20.899], [10.439, 6.838, 22.284], [2.732, 8.945, 15.42], [5.367, 1.768, 18.762], [8.519, 9.716, 16.828], [0.077, 5.117, 18.758], [9.178, 3.337, 20.705], [9.731, 2.869, 15.274], [1.599, 1.657, 17.278], [7.769, 5.088, 21.188], [4.333, 0.016, 18.671], [9.181, 10.337, 20.705], [1.083, 5.089, 22.71], [8.382, 6.541, 16.814], [9.608, 10.196, 18.453], [1.082, 1.587, 22.716], [6.339, 8.59, 22.714], [6.656, 10.337, 20.897], [5.182, 3.338, 22.287], [2.054, 6.572, 12.979], [8.242, 1.542, 15.44], [6.657, 6.84, 20.902], [5.189, 10.336, 22.287], [1.406, 10.339, 20.9], [3.932, 10.335, 20.706], [3.328, 0.348, 16.944], [9.182, 6.84, 20.702], [4.652, 4.837, 14.419], [2.525, 8.589, 21.189], [2.518, 1.589, 21.19], [2.794, 1.628, 19.069], [2.848, 5.039, 19.105], [1.408, 6.84, 20.895], [5.672, 3.539, 16.984], [10.432, 3.337, 22.289], [8.051, 1.578, 18.747], [7.774, 8.588, 21.19], [1.089, 8.587, 22.712], [2.89, 6.675, 17.121], [9.679, 4.996, 14.872], [9.15, 7.438, 14.452], [9.109, 5.5, 12.911], [8.222, 10.128, 14.898], [4.121, 3.026, 14.289], [0.734, 10.217, 17.068], [0.288, 3.383, 16.945], [1.679, 5.013, 17.476], [10.253, 7.166, 12.151], [4.557, 10.193, 15.35], [0.816, 1.635, 15.273], [4.645, 6.418, 12.147], [5.879, 10.449, 17.206], [6.096, 4.959, 12.403], [1.423, 10.355, 14.58], [5.226, 1.59, 15.309], [3.69, 6.396, 13.816], [5.525, 2.844, 12.814]]}, "structure_after_r2SCAN": {"cell_angstrom": [10.5, 10.5, 28.0], "elements": "Si O Si O O O O O O Si O O Si O O O Si O O O Si O O O Si O O O O O Si O Si Si Si Si Si Si O O O O O Si Si O O O Si O O Si O Si Si O O Si O Si O O O O Si O O O O O Si O O Hf O O O O O O O O Hf Hf O Hf O O Hf O O O O O O O O O Hf Hf Hf Hf Hf Hf Hf O Hf O O O O O Hf Hf Hf Hf O O O Hf O O O Hf O O O Hf O O O O O Hf Hf O O O O Hf O Hf O O O O Mg Mg Zr O O Mg O Zr O O O Mg Mg O Mg O", "tags": "001010011000010001111111000001010000111000110110110101100110010001101110211221221112112121212112221212111221111211212211222211222212122112121221111111111111111111", "positions_angstrom": [[4.132, 8.754, 5.986], [2.688, 8.373, 5.284], [9.764, 8.242, 12.758], [7.721, 10.191, 6.347], [8.281, 8.738, 12.238], [3.812, 10.216, 6.594], [1.936, 1.716, 6.104], [3.891, 3.243, 10.107], [3.655, 8.959, 12.124], [5.612, 3.394, 6.698], [0.353, 2.418, 8.194], [10.269, 0.332, 6.7], [8.254, 7.881, 8.521], [9.166, 2.871, 10.375], [8.756, 3.938, 7.956], [3.432, 5.638, 8.404], [9.342, 2.672, 8.787], [1.559, 2.44, 10.552], [0.523, 4.563, 11.795], [6.122, 1.988, 10.408], [4.391, 7.79, 11.234], [6.108, 4.666, 10.61], [7.862, 1.21, 12.129], [1.544, 6.339, 10.185], [0.407, 1.832, 6.656], [3.043, 1.366, 8.373], [9.001, 9.326, 8.504], [4.945, 4.82, 6.274], [0.233, 7.231, 5.605], [0.503, 6.69, 16.203], [9.237, 6.753, 6.044], [3.607, 7.815, 9.814], [8.638, 3.799, 6.329], [2.546, 6.866, 9.029], [3.883, 5.871, 6.849], [1.753, 7.31, 6.131], [1.1, 6.12, 11.726], [6.264, 1.653, 11.971], [3.387, 0.692, 10.773], [9.83, 2.774, 5.828], [2.514, 5.866, 5.954], [5.71, 3.415, 8.302], [10.457, 2.161, 12.546], [1.259, 3.086, 12.001], [7.04, 8.724, 6.128], [5.928, 8.28, 11.037], [3.213, 0.518, 13.529], [8.46, 1.379, 8.309], [5.504, 3.434, 9.878], [10.616, 9.522, 13.06], [4.424, 7.41, 6.874], [9.73, 6.391, 15.237], [5.634, 8.903, 5.324], [7.334, 7.607, 11.433], [8.942, 2.404, 11.898], [9.16, 6.843, 7.667], [8.917, 5.226, 5.616], [2.961, 1.967, 9.871], [7.346, 6.306, 12.382], [3.354, 1.25, 6.805], [6.888, 8.104, 7.649], [8.477, 3.509, 12.97], [7.098, 3.296, 6.032], [4.581, 2.198, 6.293], [8.854, 0.055, 7.459], [2.45, 3.174, 13.055], [5.47, 0.282, 12.399], [1.863, 7.658, 7.751], [3.089, 3.039, 16.263], [8.067, 7.335, 10.005], [3.868, 10.541, 12.119], [8.114, 7.74, 5.381], [9.27, 1.42, 22.101], [6.873, 1.685, 16.504], [8.161, 4.938, 18.519], [6.461, 1.418, 22.151], [9.271, 4.923, 22.099], [8.186, 8.333, 18.462], [1.531, 3.169, 20.34], [4.026, 8.419, 22.102], [2.961, 8.442, 18.4], [0.291, 8.32, 18.202], [1.93, 8.282, 16.693], [10.565, 10.167, 21.728], [8.35, 3.421, 16.399], [4.259, 3.238, 18.011], [4.021, 1.425, 22.097], [5.433, 8.435, 18.193], [7.898, 1.42, 20.628], [6.379, 8.92, 14.699], [4.062, 6.668, 20.142], [5.488, 4.931, 18.372], [9.277, 8.421, 22.102], [0.186, 1.377, 18.112], [5.899, 6.638, 16.509], [4.018, 4.923, 22.103], [6.46, 4.918, 22.153], [4.056, 3.176, 20.142], [6.908, 4.968, 16.938], [5.315, 6.669, 21.728], [6.938, 8.418, 16.747], [2.65, 4.92, 20.626], [9.608, 3.194, 18.053], [9.683, 6.655, 18.155], [4.361, 6.645, 18.029], [6.781, 3.17, 20.339], [10.568, 6.669, 21.724], [2.973, 8.61, 14.894], [5.486, 1.623, 18.195], [8.618, 9.542, 16.255], [0.194, 4.979, 18.312], [9.307, 3.168, 20.145], [9.724, 2.78, 14.759], [1.654, 1.477, 16.728], [7.898, 4.92, 20.628], [4.492, -0.158, 18.14], [9.31, 10.168, 20.144], [1.212, 4.92, 22.15], [8.501, 6.452, 16.357], [9.677, 10.035, 17.875], [1.211, 1.418, 22.155], [6.467, 8.421, 22.154], [6.784, 10.168, 20.336], [5.311, 3.17, 21.726], [1.823, 6.508, 13.051], [8.31, 1.352, 14.958], [6.786, 6.671, 20.342], [5.318, 10.168, 21.726], [1.534, 10.17, 20.34], [4.061, 10.166, 20.145], [3.381, 0.027, 16.476], [9.311, 6.671, 20.142], [4.555, 4.915, 14.226], [2.654, 8.421, 20.628], [2.647, 1.42, 20.629], [2.921, 1.504, 18.505], [2.958, 4.846, 18.506], [1.537, 6.671, 20.334], [5.758, 3.425, 16.383], [10.561, 3.168, 21.728], [8.177, 1.414, 18.217], [7.903, 8.42, 20.629], [1.218, 8.418, 22.151], [3.046, 6.501, 16.514], [9.803, 4.993, 14.474], [9.387, 7.579, 14.217], [9.014, 5.312, 12.583], [8.138, 9.952, 14.275], [4.117, 3.068, 14.319], [0.846, 10.014, 16.425], [0.45, 3.305, 16.469], [1.714, 4.911, 16.944], [10.138, 6.939, 11.828], [4.689, 10.024, 14.876], [0.784, 1.49, 14.86], [4.368, 6.52, 12.17], [6.03, 10.253, 16.721], [5.682, 5.079, 12.423], [1.477, 10.217, 14.205], [5.336, 1.414, 14.998], [3.471, 6.656, 14.007], [5.623, 2.886, 12.813]]}, "run_times": ["melt and quench of 2 cells with the learned potential PET-MAD, 64 runs (162 atoms): 2,016 to 4,498 s each on 4 vCPUs (AMD EPYC, Intel Xeon).", "r²SCAN relaxation, 128 runs (162 atoms): 100 to 1,011 s each on 16 vCPUs (AMD EPYC, Intel Xeon).", "HSE06 single point, 4 runs (162 atoms): 415 to 846 s each on 16 vCPUs (AMD EPYC, Intel Xeon)."]}